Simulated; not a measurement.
{"formula": "Sr3MnBr8", "space_group": "C222", "property": "orbital make-up of the electronic states", "method": {"name": "r²SCAN+U+rVV10 (U = 1.7 eV on Mn), with Löwdin's projections of the states", "program": "our DFT code", "known_error": "In our tests on eleven compounds of Cr to Ni, VASP's U, which acts on other orbitals than our DFT code's, gave the d states 1 to 9 points more of the valence edge, in one made the lowest empty state another band's, and moved the d states' centre up by up to 0.4 eV and the anion's p down by up to 0.6 in the five where those were compared, while another choice of orbitals often changes a share by 10 to 60% of itself."}, "notes": ["Our DFT code projects the states on free atoms' orbitals, made orthogonal by Löwdin's method, and our own script averages over energy, so counts and shares are approximate.", "A shell's centre is the mean energy of the middle 80% of its filled states, over all its element's atoms, and its marks are the means around their 10% and 90% points. Its count includes its share of the bonds, so a formally empty shell has one too.", "Energies are from the valence-band top, and states are counted down to −12 eV, or −17 for Br 4p. A shell may have gaps between its marks, so its centre is a mean and needn't be a level. Weight in a distant band can pull a mark far out, and the centre too.", "The U lowers the filled states of the shell that it acts on and raises the empty ones, so these figures depend on its size.", "The shares of the highest filled and the lowest empty state are means over any states that are degenerate with them. Those within 0.3 eV can differ, since a flatter band nearby can outweigh that state.", "The rest of the states lies in shells that aren't named, such as most elements' outer s, or in no orbital, as between the atoms. At the lowest empty state it is so large that the named shells are a poor description. Most metals' empty p shells aren't projected on, so their neighbours' counts and shares take in part of that weight.", "The empty d shell of Sr is projected on for the shares, and not for the counts.", "The d shell of Sr is wide enough to take in part of the neighbours' states, so its weight in the filled states can be too high.", "These states are calculated without spin–orbit coupling, which would split Br 4p.", "The remaining notes are on the crystal's structure and ground state.", "In our tests on five chlorides and bromides, the gap in r²SCAN with a U was up to 1.5 eV too narrow.", "r²SCAN+U+rVV10 can choose the wrong magnetic order, or give one to a crystal that really has none."], "caution": "The crystal's structure or ground state is in some doubt; see the notes after the results.", "values": {"filled_shells": {"Mn 3d": {"electrons_per_atom": 5.2, "centre_eV": -2.99, "lower_mark_eV": -3.6, "upper_mark_eV": -0.9}, "Br 4p": {"electrons_per_atom": 5.7, "centre_eV": -1.52, "lower_mark_eV": -2.6, "upper_mark_eV": -0.7}}, "shares_within_0.3_eV_of_the_valence_band_top_percent": {"Br 4p": 75, "Mn 3d": 22, "Sr 4d": 2, "the rest": 1}, "shares_within_0.3_eV_of_the_conduction_band_bottom_percent": {"Mn 3d": 81, "Sr 4d": 9, "Br 4p": 3, "the rest": 7}, "shares_of_the_highest_filled_state_percent": {"Br 4p": 78, "Mn 3d": 20, "Sr 4d": 1, "the rest": 1}, "shares_of_the_lowest_empty_state_percent": {"Sr 4d": 12, "Br 4p": 4, "the rest": 84}, "other_spins_edge_below_the_valence_band_top_eV": 0.51, "other_spins_edge_above_the_conduction_band_bottom_eV": 0.07, "top_and_bottom_have_opposite_spins": false}, "structure": {"cell": {"a": 8.427, "b": 12.406, "c": 8.512}, "sites": [["Sr", "2a", 0, 0, 0], ["Sr", "4k", 0.25, 0.25, 0.7441], ["Mn", "2d", 0, 0, 0.5], ["Br", "4g", 0, 0.2442, 0], ["Br", "4h", 0, 0.217, 0.5], ["Br", "8l", 0.2324, 0.005, 0.7265]], "relaxed_in": "r²SCAN+U+rVV10 (U = 1.7 eV on Mn)", "starting_structure": "a calculated one from the Alexandria database"}, "ground_state": {"method": "r²SCAN+U+rVV10", "program": "our DFT code", "energy_above_hull_meV_per_atom": 84, "magnetic_order": "ferromagnetic", "kind_of_order_is_decided_in_this_method": false}, "notes_on_the_results": {"notes": ["The remaining notes are on the crystal's structure and ground state.", "The magnetic order is undecided, since the lowest states are too close to rank with confidence. The spins lie 7.5 Å or more apart and hardly couple, so they would be paramagnetic at all but the lowest temperatures.", "The gap depends on the order: in r²SCAN+U+rVV10 and on the same k-points, another state, with opposed spins and no net moment, has a gap that is 0.18 eV wider."]}, "run_times": {"this_property": ["Our DFT code, r²SCAN+U+rVV10 single point with density of states, 2 runs (12 atoms, 48 k-points, 448-point k-mesh for the density of states, spin-polarised): 1.8 to 2.2 min each on 16 vCPUs (Intel Xeon).", "Of these, the runs added for the analysis of the shells (methods run: r²SCAN+U+rVV10) used 29 vCPU-minutes.", "Of these, the runs added for the analysis of the band edges (methods run: r²SCAN+U+rVV10) used 36 vCPU-minutes.", "A calculation may also rest on runs that weren't added for it."]}}